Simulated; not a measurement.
{"formula": "TaW2Mo3", "space_group": "P4/mmm", "property": "orbital make-up of the electronic states", "method": {"name": "r²SCAN, with Löwdin's projections of the states", "program": "our DFT code", "known_error": "In our tests on 61 crystals, our DFT code and VASP agreed within 0.05 eV on a centre and 1 point on a share nine times in ten, but another choice of orbitals often changes a share by 10 to 60% of itself, and typically moves a centre by 0.1 eV, or by 0.3 for an early metal's d and 0.7 for a metal's p."}, "notes": ["Our DFT code projects the states on free atoms' orbitals, made orthogonal by Löwdin's method, and our own script averages over energy, so counts and shares are approximate.", "A shell's centre is the mean energy of the middle 80% of its filled states, over all its element's atoms, and its marks are the means around their 10% and 90% points. Its count includes its share of the bonds, so a formally empty shell has one too.", "Energies are from the Fermi level, and states are counted down to −17 eV. A shell may have gaps between its marks, so its centre is a mean and needn't be a level. Weight in a distant band can pull a mark far out, and the centre too.", "Densities of states are of both spins, and are converged to about 5%, except beside narrow peaks and in dips. Those at the Fermi level are averaged over about 0.1 eV, so beside a steep edge they take in its tail.", "The rest of the states lies in shells that aren't named, such as most elements' outer s, or in no orbital, as between the atoms. Most metals' empty p shells aren't projected on, so their neighbours' counts and shares take in part of that weight.", "These states are calculated without spin–orbit coupling, which would split Ta 5d and W 5d."], "values": {"filled_shells": {"Ta 5d": {"electrons_per_atom": 3.9, "centre_eV": -2.46, "lower_mark_eV": -4.5, "upper_mark_eV": -0.9}, "W 5d": {"electrons_per_atom": 4.8, "centre_eV": -2.93, "lower_mark_eV": -4.9, "upper_mark_eV": -1.2}, "Mo 4d": {"electrons_per_atom": 5.3, "centre_eV": -2.71, "lower_mark_eV": -4.8, "upper_mark_eV": -0.9}}, "states_at_the_fermi_level_per_eV_per_atom": 0.44, "mean_states_per_eV_per_atom_in_ranges_from_the_fermi_level": {"−1.5 to 0 eV": 0.78, "−0.3 to 0 eV": 0.43, "0 to 0.3 eV": 0.5, "0 to 1.5 eV": 0.62}, "shares_at_the_fermi_level_percent": {"Mo 4d": 57, "W 5d": 17, "Ta 5d": 10, "the rest": 16}, "states_at_the_fermi_level_per_eV_per_atom_of_its_element": {"Ta 5d": 0.27, "W 5d": 0.22, "Mo 4d": 0.51}}, "structure": {"cell": {"a": 3.176, "c": 9.553}, "sites": [["Ta", "1a", 0, 0, 0], ["W", "2g", 0, 0, 0.3343], ["Mo", "1d", 0.5, 0.5, 0.5], ["Mo", "2h", 0.5, 0.5, 0.1717]], "relaxed_in": "r²SCAN", "starting_structure": "a calculated one from the Alexandria database"}, "ground_state": {"method": "r²SCAN", "program": "our DFT code", "energy_above_hull_meV_per_atom": 1, "magnetic_order": "none"}, "notes_on_the_results": {"notes": ["Within 1.5 eV of the Fermi level the density of states, per eV and atom and averaged over about 0.1 eV, is highest (1.62) at the lower end of that range. Within 1.5 eV of the Fermi level it is lowest (0.35) at +0.50 eV."]}, "run_times": {"this_property": ["Our DFT code, r²SCAN single point with density of states (6 atoms, 484 k-points, 3,087-point k-mesh for the density of states): 26 s on 4 vCPUs (AMD EPYC)."]}}